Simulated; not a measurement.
{"step": "Mo((CH3)3CN)2(N(CH3)2)2* → Mo(CH3C(CH2)(CH3)N)((CH3)3CN)(N(CH3)2)2* + H*", "covered_by": "Mo*, 32 in the cell, or 19.4 a nm²", "face": "tetragonal MoSi₂(112)", "about": "Part of a network of reactions for the thermal atomic layer deposition of MoSi2 on itself. The slab was cut from the crystal at rev-vdW-DF2's lattice (a = 3.215, c = 7.867 Å), and is 8.3 Å thick, with its lowest 57% of atoms held and Si outermost. In rev-vdW-DF2 it had the lowest surface energy of 19 endings of 9 low-index faces that aren't polar, each in its smallest cell, at chemical potentials midway between those of the film's equilibria with its two neighbouring solids. In rev-vdW-DF2's tests of this slab with Cl, CO and an adatom, a finer k-mesh than the energies' moved an energy of adsorption by up to 0.02 eV (1.8%), a wider cell (where the site was the same) by 0.03 eV (2.3%), and more held layers by 0.09 eV (7.4%), where the percentages are of those energies' mean size. Its outer atoms shift off their symmetric places, in patterns that lie within 0.02 eV a cell of one another. The film is taken to be this form of the crystal, though it may grow in another, or be amorphous.", "method": "Plane-wave PAW DFT in our DFT code. rev-vdW-DF2 made the structures and vibrations, from starts that learned potentials proposed, and r²SCAN+rVV10, optB88-vdW and RPBE are single points on those structures. optB88-vdW is close kin to rev-vdW-DF2, so their agreement shows little. RPBE has no dispersion, so it binds large fragments too weakly, to the slab and to each other. A star marks what is adsorbed. Energies are electronic, with no zero-point energy unless they say so. PET-MAD ran with D3 dispersion. The slab is Mo32Si80, with its lowest 64 atoms held, in a cell of 1.65 nm² by 30 Å, with a dipole correction. Its k-mesh is 2×2 shifted for structures and 2×2 shifted for energies, which are extrapolated from a Gaussian smearing of 0.2 eV. Each energy had a search for lower electronic states. rev-vdW-DF2's also tested for a magnet, and the other methods have spin only where it found one. In a bond or a structure the slab's atoms are marked (s) and the layer's (l), and z is from the slab's highest atom under the layer alone. Atoms count as bonded within 1.22 times the sum of their covalent radii plus 0.1 Å, and hollows of different stacking aren't told apart. Wavenumbers are with the slab held still, so by the reduced mass the stretch of a bond to one of its atoms is too low, by up to about half where that atom is much the lighter. The layer is held still too, so the stretch of a heavy atom's bond to one of its light atoms can be several times too low. The layer serves as the surface. Its atoms stay near their places in the lowest arrangement found in which all touch the slab, and none of the slab's moves by over about 1.8 Å. Each energy is taken against that layer alone. Whatever the equation names is added to the whole layer. Whether such a layer would form, or last at a process's temperature, isn't tested here. Each reactant and product is at its lowest found, in a cell of its own with the whole layer.", "the_layer_alone_in_rev-vdW-DF2": {"copies_by_their_bonds": {"Mo to 2 Si": 8, "Mo to 1 Mo and 3 Si": 8, "Mo to 2 Mo and 5 Si": 8, "Mo to 1 Si": 8}, "contacts_of_bonding_length_between_copies": {"Mo–Mo": 88}}, "search": "The learned potential PET-MAD began 18 scans and 40 guesses with the bonds half made, and refined the lowest. DFT tried 3 of its lowest paths, and a lower one may exist. Moves between sites are taken to be faster than the step.", "known_errors": ["Against 15 barriers of small molecules on Ru, Rh, Ir and NiAl, derived from measurements (three are those of functionals that match molecular beams, one of them RPBE), the mean absolute error was 0.41 eV (46% of the mean size) in rev-vdW-DF2, 0.50 (55%) in r²SCAN+rVV10, 0.35 (39%) in optB88-vdW and 0.16 (18%) in RPBE. On average rev-vdW-DF2 put the 7 from the gas 0.56 eV (77%) too low, the 5 splittings on the surface 0.29 eV (31%) too low and the 3 recombinations 0.28 eV (22%) too high. In rev-vdW-DF2, 29 differences between them of over 0.2 eV (0.87 on average) were 58% off, and 86% had the right sign. So rev-vdW-DF2 missed our pass mark (0.2 eV and 25%, with differences under 50% off and 85% right in sign). RPBE met it. Trends between faces are barely tested. No measured case had a halogen, a precursor or a large ligand, or was on Mo or a silicide.", "In all 26 whole reactions that were checked against tabulated enthalpies (of metal halides, carbonyls and RuO₄), all four methods put the way from the gaseous precursor to the film too far uphill, by a mean 1.6 to 1.9 eV a molecule (47% to 57% of the mean size). Their spread doesn't show this error, and how it's shared among the steps is unknown.", "That check is of clean faces. Among spectators only two values were checked, water's binding among O on Ru and CO's barrier to burning among O on Rh (with 0.44 of a layer, against the measured 0.5), and the mean absolute error was 0.18 eV (20% of the mean size) in rev-vdW-DF2, 0.33 (37%) in r²SCAN+rVV10, 0.18 (21%) in optB88-vdW and 0.27 (30%) in RPBE. These are too few for a pass.", "A lower arrangement may exist. A fragment that is no step's reactant has seldom had such a start.", "Of 161 random states and tops on covered faces, a search twice as long from another seed found one lower by over 0.1 eV for 29 (18%), by 1.12 eV at most, and only a higher one for 25. It found one for 1 of the 2 that had none.", "In 14 random cases with no spin in the narrower cells, VASP's r²SCAN+rVV10 gave the saddles' heights over their two ends within 0.008 eV of this program's on average (1.0% of their mean size), and 0.04 eV at worst."], "outcome": "The top is a saddle that was converged on DFT's forces, with a negative curvature along its mode. DFT relaxations from its two sides gave the structures before and after it. Those could stop at 0.05 eV/Å, so either may be a shelf and no true minimum.", "top_above_the_reactants_eV": {"covered": {"rev-vdW-DF2": 0.6, "r²SCAN+rVV10": 0.64, "optB88-vdW": 0.66, "RPBE": 0.65, "range": "0.06 eV, 9% of their mean size (0.06 eV without RPBE)"}, "clean": {"rev-vdW-DF2": 1.89, "r²SCAN+rVV10": 1.89, "optB88-vdW": 2.03, "RPBE": 1.78}}, "top_above_the_free_molecule_eV": {"covered": {"rev-vdW-DF2": -5.48, "r²SCAN+rVV10": -6.29, "optB88-vdW": -5.39, "RPBE": -1.13, "range": "5.16 eV, 113% of their mean size (0.90 eV without RPBE)", "signs": "agree"}, "clean": {"rev-vdW-DF2": -1.19, "r²SCAN+rVV10": -1.58, "optB88-vdW": -1.22, "RPBE": 1.72}}, "rise_of_the_top_from_the_clean_face_eV": {"rev-vdW-DF2": -4.3, "r²SCAN+rVV10": -4.71, "optB88-vdW": -4.17, "RPBE": -2.86, "range": "1.85 eV, 46% of their mean size (0.54 eV without RPBE)", "signs": "agree"}, "rates": {"about": "By transition-state theory, at kT/h over the highest in free energy of the top and the two sides, with no tunnelling, diffusion or count of equivalent paths. Where two fragments meet, a constant is per site, and is to be multiplied by both coverages. The adsorbate's atoms vibrate harmonically on a rigid slab, with imaginary modes and those under 50 cm⁻¹ raised to that, which understates the entropy of what is loosely bound. They leave out the layer's own vibrations and the entropy of its arrangements. The products apart have no energy here, so no rise to them is counted.", "°C": [200, 300, 400], "forward": {"rev-vdW-DF2_zero_point_change_to_the_top_eV": -0.17, "rev-vdW-DF2_prefactor_over_the_top_at_300_°C_per_s": "9.5e+12", "log10_rate_constant_per_s": {"rev-vdW-DF2": [8.4, 9.2, 9.9], "r²SCAN+rVV10": [8.0, 8.9, 9.6], "optB88-vdW": [7.7, 8.7, 9.4], "RPBE": [7.8, 8.7, 9.4], "range": [0.7, 0.5, 0.5], "range_without_RPBE": [0.7, 0.5, 0.5]}}, "from_the_gas": {"about": "Of an ideal gas that is trapped at every collision, and then either leaves or takes this step, on 15 sites a nm².", "collisions_per_site_and_s_at_10_Pa": [4500.0, 4100.0, 3700.0], "log10_chance_per_collision": {"rev-vdW-DF2": [0.0, 0.0, 0.0], "r²SCAN+rVV10": [0.0, 0.0, 0.0], "optB88-vdW": [0.0, 0.0, 0.0], "RPBE": [0.0, -0.5, -2.1], "range": [0.0, 0.5, 2.1], "range_without_RPBE": [0.0, 0.0, 0.0]}}}, "in_rev-vdW-DF2": {"apart": {"Mo((CH3)3CN)2(N(CH3)2)2*": "Mo to 5 Mo; C to 1 Mo (×3); H to 1 Mo (×4); N to 2 Mo (×2); N to 1 Mo"}, "along_the_path": {"before": {"eV_against_the_top_on_the_structures_mesh": -0.6, "parting_C21–H24_Å": 1.13, "bonded": "Mo to 5 Mo; C to 1 Mo (×3); H to 1 Mo (×4); N to 2 Mo (×2); N to 1 Mo"}, "top": {"eV_against_the_top_on_the_structures_mesh": 0.0, "parting_C21–H24_Å": 1.54, "bonded": "Mo to 5 Mo; C to 1 Mo (×3); H to 1 Mo (×4); N to 2 Mo (×2); N to 1 Mo"}, "after": {"eV_against_the_top_on_the_structures_mesh": -1.07, "parting_C21–H24_Å": 3.64, "bonded": "Mo to 5 Mo; C to 1 Mo (×3); H to 1 Mo (×3); N to 2 Mo (×2); H to 3 Mo; N to 1 Mo"}}, "at_the_top": {"bonds_to_the_slab_Å": {"Mo1–Mo(l)": [2.71, 2.73, 2.91, 3.2, 3.22], "C7–Mo(l)": [2.52], "H8–Mo(l)": [2.09], "N15–Mo(l)": [2.13, 2.17], "C21–Mo(l)": [2.28], "H24–Mo(l)": [1.81], "N29–Mo(l)": [2.02, 2.16], "C35–Mo(l)": [2.54], "H37–Mo(l)": [2.16], "H38–Mo(l)": [2.11], "N43–Mo(l)": [2.09]}, "own_bonds_Å": {"C2–C6": 1.54, "C6–C7": 1.54, "C6–C11": 1.54, "Mo1–N15": 2.07, "C6–N15": 1.51, "C16–C20": 1.53, "C20–C21": 1.54, "C20–C25": 1.54, "Mo1–N29": 2.19, "C20–N29": 1.52, "Mo1–N34": 2.04, "C30–N34": 1.45, "N34–C35": 1.43, "C35–H38": 1.16, "Mo1–N43": 2.37, "C39–N43": 1.48, "N43–C44": 1.47}, "bader_charge_e": -1.98, "bader_charges_e": {"Mo1": 1.23, "C2": 0.01, "C6": 0.33, "C7": -0.08, "C11": -0.01, "N15": -1.17, "C16": 0.03, "C20": 0.33, "C21": -0.25, "C25": -0.02, "N29": -1.16, "C30": 0.34, "N34": -1.06, "C35": 0.27, "C39": 0.28, "N43": -1.09, "C44": 0.3}, "work_function_eV": {"the_layer_alone": 4.36, "with_it": 3.28}, "wavenumbers_cm-1": "1132i 69 76 88 92 107 112 124 130 145 156 157 171 177 179 189 204 214 220 230 247 249 256 262 270 284 291 299 306 320 331 343 359 364 370 403 415 425 435 475 490 492 499 500 518 527 543 547 553 583 757 767 781 850 852 873 882 898 906 909 923 947 949 975 1004 1005 1009 1012 1051 1058 1070 1092 1094 1111 1126 1129 1135 1158 1181 1182 1186 1189 1213 1282 1317 1323 1337 1343 1356 1359 1368 1390 1393 1397 1401 1404 1409 1411 1417 1423 1424 1427 1429 1431 1437 1447 1452 1459 1462 1485 1529 1671 2376 2575 2619 2812 2815 2822 2846 2869 2877 2880 2883 2893 2898 2929 2948 2951 2955 2961 2969 2982 3002 3010 3015 3016 3027 3035 3051 3068 3091", "structure_Å": "Mo1 0.00 0.00 4.10; C2 -2.31 0.49 6.55; H3 -2.03 1.54 6.59; H4 -1.40 -0.12 6.68; H5 -2.98 0.28 7.40; C6 -3.02 0.12 5.24; C7 -4.19 1.09 5.01; H8 -4.99 0.59 4.38; H9 -3.87 2.09 4.64; H10 -4.73 1.29 5.95; C11 -3.66 -1.27 5.45; H12 -2.95 -1.95 5.93; H13 -4.53 -1.17 6.12; H14 -4.01 -1.70 4.50; N15 -2.07 0.10 4.07; C16 0.07 -2.76 6.33; H17 -0.62 -1.94 6.56; H18 1.10 -2.41 6.47; H19 -0.11 -3.58 7.05; C20 -0.13 -3.29 4.91; C21 0.94 -4.37 4.64; H22 1.96 -3.95 4.82; H23 0.81 -5.21 5.34; H24 0.28 -5.08 3.45; C25 -1.50 -3.98 4.84; H26 -2.34 -3.27 4.77; H27 -1.57 -4.63 3.94; H28 -1.67 -4.62 5.72; N29 -0.07 -2.18 3.88; C30 1.66 0.14 6.69; H31 0.73 0.66 6.97; H32 2.51 0.81 6.92; H33 1.75 -0.74 7.36; N34 1.64 -0.26 5.30; C35 2.83 -0.96 4.95; H36 3.23 -1.59 5.77; H37 2.64 -1.67 4.09; H38 3.69 -0.22 4.73; C39 1.34 2.83 5.45; H40 2.27 2.28 5.21; H41 1.50 3.89 5.20; H42 1.15 2.76 6.54; N43 0.20 2.28 4.68; C44 -0.96 3.11 5.05; H45 -1.86 2.77 4.52; H46 -1.13 3.09 6.14; H47 -0.79 4.16 4.76; Mo(l) 0.77 -2.33 2.04; Mo(l) 0.80 2.41 2.68; Mo(l) -2.37 0.99 2.15; Mo(l) -1.76 -1.54 2.69; Mo(l) 0.03 0.31 1.41; Mo(l) -4.73 1.66 2.61; Mo(l) 1.83 -4.75 2.58; Mo(l) 3.96 -0.69 2.69"}}, "notes": ["The two faces' tops are bound in unlike ways, so their difference includes a change of path."], "doubts": ["Some of these results are doubtful; see the notes after them."], "notes_on_the_results": {"doubts": ["In rev-vdW-DF2 1 of 4 starts of Mo((CH3)3CN)2(N(CH3)2)2* didn't stay as they were. The lowest of those became Mo((CH3)3CN)2(N(CH3)2)* + N(CH3)2*, 1.15 eV below the given state, which may be short-lived."]}, "run_times": ["a search for a fragment's layers with the learned potential PET-MAD (150 atoms): 8,400 s on 16 vCPUs (Intel Xeon).", "anneals by molecular dynamics, and relaxations with a learned potential, and not DFT (144 atoms): 134 s on one shared H100.", "relaxations with a learned potential, and not DFT (144 atoms): 2 s on one shared H100.", "rev-vdW-DF2 relaxation of a slab in our DFT code, 4 runs (144 atoms): 392 to 1,580 s each on 16 vCPUs (AMD EPYC, Intel Xeon).", "rev-vdW-DF2 single point on a slab in our DFT code, with a search for lower electronic states, 4 runs (144 to 191 atoms): 55 to 664 s each on 16 vCPUs (AMD EPYC, Intel Xeon).", "a search for a fragment's poses with the learned potential PET-MAD (191 atoms): 4,925 s on 16 vCPUs (AMD EPYC).", "a search for a step's saddles with the learned potential PET-MAD (191 atoms): 1,499 s on 16 vCPUs (Intel Xeon).", "rev-vdW-DF2 search for a saddle and its ends in our DFT code, with the learned potential PET-MAD choosing the steps (191 atoms): 3,339 s on 16 vCPUs (AMD EPYC).", "r²SCAN+rVV10 single point on a slab in our DFT code, with a search for lower electronic states, 2 runs (144 to 191 atoms): 178 to 229 s each on 16 vCPUs (AMD EPYC).", "optB88-vdW single point on a slab in our DFT code, with a search for lower electronic states, 2 runs (144 to 191 atoms): 82 to 101 s each on 16 vCPUs (AMD EPYC, Intel Xeon).", "RPBE single point on a slab in our DFT code, with a search for lower electronic states, 2 runs (144 to 191 atoms): 99 to 131 s each on 16 vCPUs (Intel Xeon).", "rev-vdW-DF2 force constants of an adsorbate by finite differences in our DFT code, 8 runs (191 atoms): 1,517 to 3,027 s each on 16 vCPUs (AMD EPYC, Intel Xeon)."]}